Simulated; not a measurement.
{"formula": "La2HfPt4Ge3", "space_group": "P-4m2", "property": "plasma frequency and Fermi velocity", "method": {"name": "r²SCAN", "program": "The DFT code and BoltzTraP2 26.3.1", "known_error": "In our tests on 28 metals, its plasma frequencies missed the measured ones by 13% in the median and were mostly too high, most of all in the magnets Fe and FeSn, at 1.7 and 2.6 times the measured."}, "notes": ["BoltzTraP2 interpolated the bands from 252 irreducible k-points. The sums over the Fermi surface are at 300 K, without spin–orbit coupling. The plasma frequency is Drude's, unscreened. All electrons are taken to have one mean free path λ, which isn't calculated. Correlations that make electrons heavier are left out."], "values": {"plasma_frequency_eV": 2.99, "rms_fermi_velocity_1e5_m_per_s": 3.39, "resistivity_times_mean_free_path_1e-16_ohm_m2": 20.7, "lowest_plasma_frequency_eV": 2.37, "highest_plasma_frequency_eV": 3.25, "resistivity_times_mean_free_path_along_best_axis_1e-16_ohm_m2": 17.7, "resistivity_times_mean_free_path_along_worst_axis_1e-16_ohm_m2": 31.2}, "structure": {"cell": {"a": 4.369, "c": 10.573}, "sites": [["La", "2g", 0, 0.5, 0.2646], ["Hf", "1a", 0, 0, 0], ["Pt", "1c", 0.5, 0.5, 0.5], ["Pt", "1d", 0, 0, 0.5], ["Pt", "2g", 0, 0.5, 0.8595], ["Ge", "1b", 0.5, 0.5, 0], ["Ge", "2g", 0, 0.5, 0.6258]], "relaxed_in": "r²SCAN", "starting_structure": "a calculated one from the Alexandria database"}, "ground_state": {"method": "r²SCAN", "program": "dft", "energy_above_hull_meV_per_atom": 99, "magnetic_order": "none"}, "notes_on_the_results": {"notes": ["The plasma frequency is 3.25 eV in the ab plane and 2.37 along c, with a root mean square of 2.99. On their own k-mesh, these sums have 0.60 states per eV and atom at the Fermi level.", "The resistivity times λ is 17.7 × 10⁻¹⁶ Ω m² in the ab plane and 31.2 along c, with a harmonic mean of 20.7."]}, "run_times": {"this_property": ["r²SCAN single point with band energies (10 atoms, 256 k-points, bands at 50 k-points): 38 s on 4 vCPUs (Intel Xeon).", "r²SCAN single point with band energies, 4 runs (10 atoms, 256 k-points): from 15 s (bands at 105 k-points) to 43 s (bands at 320 k-points) on 16 vCPUs, summing to 1.9 min.", "BoltzTraP2, band interpolation and Boltzmann transport, 3 runs (10 atoms, 7 bands): from 3 s (252 irreducible k-points) to 5 s (50 irreducible k-points) on 4 vCPUs, summing to 12 s.", "Together these used 35 vCPU-minutes."]}}